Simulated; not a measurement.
{"formula": "La4TiO4Se4", "space_group": "C2/m", "property": "Bader charges", "method": {"name": "r²SCAN, with Bader's analysis of the density", "program": "our DFT code", "known_error": "In our tests on over 100 crystals, our DFT code's and VASP's mean charges of an element differed by 0.01 e in the median, and by about 0.3 e at most, in perchlorates, where our DFT code's match a calculation with all the electrons."}, "notes": ["Sites are numbered by element in the order of the structure's list, and are given only where an element's atoms differ by 0.05 e or more.", "A Bader charge is not an oxidation state: in a salt it's usually smaller, and in an alloy it also counts how the atoms share the space.", "Our own script averages the atoms' charges, and gives any maximum of the density on a bond between two like atoms of a non-metal or metalloid to those atoms."], "values": {"mean_charges_e": {"La": 2.03, "Ti": 1.99, "O": -1.32, "Se": -1.2}, "charges_of_unlike_sites_e": {"Se1": -1.3, "Se2": -1.11}, "mean_basin_volumes_Å3": {"La": 19.9, "Ti": 8.9, "O": 12.9, "Se": 36.3}}, "structure": {"cell": {"a": 16.536, "b": 3.924, "c": 10.017, "beta": 117.81}, "sites": [["La", "4i", 0.2245, 0, 0.3222], ["La", "4i", 0.4762, 0, 0.6724], ["Ti", "2a", 0, 0, 0], ["O", "4i", 0.0497, 0, 0.2126], ["O", "4i", 0.3176, 0, 0.5914], ["Se", "4i", 0.1154, 0, 0.6292], ["Se", "4i", 0.3854, 0, 0.9823]], "relaxed_in": "r²SCAN", "starting_structure": "a calculated one, made by putting other elements into a structure from the Materials Project or the Crystallography Open Database and relaxing it with the learned potential PET-OMat"}, "ground_state": {"method": "r²SCAN", "program": "our DFT code", "energy_above_hull_meV_per_atom": 17, "magnetic_order": "none"}, "notes_on_the_results": {"notes": ["The remaining notes are on the crystal's structure and ground state.", "At its size, the gap in r²SCAN is typically 20 to 40% too narrow, by our tests, and can be under half the real one."]}, "run_times": {"this_property": ["Our DFT code, r²SCAN single point with Bader charges (13 atoms, 144 k-points): 41 s on 4 vCPUs (AMD EPYC)."]}}